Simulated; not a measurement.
{"formula": "HfMn4P2", "space_group": "P4_2/mnm", "property": "orbital make-up of the electronic states", "method": {"name": "r²SCAN, with Löwdin's projections of the states", "program": "our DFT code", "known_error": "In our tests on 61 crystals, our DFT code and VASP agreed within 0.05 eV on a centre and 1 point on a share nine times in ten, but another choice of orbitals often changes a share by 10 to 60% of itself, and typically moves a centre by 0.1 eV, or by 0.3 for an early metal's d and 0.7 for a metal's p."}, "notes": ["Our DFT code projects the states on free atoms' orbitals, made orthogonal by Löwdin's method, and our own script averages over energy, so counts and shares are approximate.", "A shell's centre is the mean energy of the middle 80% of its filled states, over all its element's atoms, and its marks are the means around their 10% and 90% points. Its count includes its share of the bonds, so a formally empty shell has one too.", "Energies are from the Fermi level, and states are counted down to −12 eV, or −17 for Hf 5d and P 3p. A shell may have gaps between its marks, so its centre is a mean and needn't be a level. Weight in a distant band can pull a mark far out, and the centre too.", "Densities of states are of both spins, and are converged to about 5%, except beside narrow peaks and in dips. Those at the Fermi level are averaged over about 0.1 eV, so beside a steep edge they take in its tail.", "The rest of the states lies in shells that aren't named, such as most elements' outer s, or in no orbital, as between the atoms. Most metals' empty p shells aren't projected on, so their neighbours' counts and shares take in part of that weight.", "These states are calculated without spin–orbit coupling, which would split Hf 5d.", "The remaining notes are on the crystal's structure and ground state.", "r²SCAN can give a metal moments that are too large, or that the real one lacks, and can choose the wrong order."], "structure": {"cell": {"a": 6.945, "c": 3.737}, "sites": [["Hf", "2a", 0, 0, 0], ["Mn", "8i", 0.1561, 0.5903, 0], ["P", "4f", 0.2892, 0.2892, 0]], "relaxed_in": "r²SCAN", "starting_structure": "a calculated one, made by putting other elements into a structure from the Materials Project or the Crystallography Open Database and relaxing it with the learned potential PET-OMat"}, "values": {"filled_shells": {"Hf 5d": {"electrons_per_atom": 3.3, "centre_eV": -3.19, "lower_mark_eV": -8.6, "upper_mark_eV": -0.7}, "Mn 3d": {"electrons_per_atom": 5.9, "centre_eV": -2.55, "lower_mark_eV": -5.0, "upper_mark_eV": -0.7}, "P 3p": {"electrons_per_atom": 3.8, "centre_eV": -5.4, "lower_mark_eV": -7.2, "upper_mark_eV": -2.3}}, "states_at_the_fermi_level_per_eV_per_atom": 0.73, "mean_states_per_eV_per_atom_in_ranges_from_the_fermi_level": {"−1.5 to 0 eV": 0.68, "−0.3 to 0 eV": 0.67, "0 to 0.3 eV": 0.5, "0 to 1.5 eV": 0.81}, "shares_at_the_fermi_level_percent": {"Mn 3d": 79, "Hf 5d": 9, "P 3p": 4, "the rest": 8}, "states_at_the_fermi_level_per_eV_per_atom_of_its_element": {"Hf 5d": 0.46, "Mn 3d": 1.01, "P 3p": 0.098}}, "ground_state": {"method": "r²SCAN", "program": "our DFT code", "energy_above_hull_meV_per_atom": 59, "magnetic_order": "antiferromagnetic"}, "notes_on_the_results": {"notes": ["Within 1.5 eV of the Fermi level the density of states, per eV and atom and averaged over about 0.1 eV, is highest (1.29) at +1.45 eV. Within 1.5 eV of the Fermi level it is lowest (0.37) at +0.25 eV."]}, "run_times": {"this_property": ["Our DFT code, r²SCAN single point with density of states (14 atoms, 250 k-points, 1,800-point k-mesh for the density of states, spin-polarised): 1.7 min on 16 vCPUs (AMD EPYC)."]}}